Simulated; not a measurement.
{"formula": "CuTa2F12", "space_group": "P-1", "property": "relaxed structure and formation energy", "method": {"name": "r²SCAN+rVV10", "program": "dft", "known_error": "On layered crystals in our tests, it missed measured formation enthalpies by 0.08 eV per atom and volumes by 1.9% on average; but in 131 F-rich crystals, r²SCAN+rVV10, mostly without a U, made every volume smaller than the measured one, by 6% on average. Its competing phases and elements may have used any of our builds. Put on one zero, their energies agreed within 0.13 meV per atom in nine of ten, but about one magnetic run in fifty ended in another state."}, "notes": ["A learned potential took the relaxation's first steps, and DFT finished it. No distortion of lower symmetry was looked for, except any that an order of spins or orbitals brings, so the crystal may be unstable against one.", "The values with spin–orbit coupling rest on a further run, with no atom moved and the spins started along c. All the others leave it out.", "The hull is built from a list of measured and predicted phases of these elements, in the same method. Most of those were relaxed by a learned potential and then loosely by DFT, which in a few left the potential's cell as it was.", "In our tests the cohesive energies of 22 transition metals missed by 0.4 eV per atom on average, and a compound carries its elements' errors in proportion.", "A label such as F1 counts that element's sites, in the structure's order.", "The formation energy is relative to fcc Cu, bcc Ta and F₂ molecules.", "Our list of phases has no other structure of this formula, so none was compared.", "Without a U, the gap in r²SCAN+rVV10 of a compound with moments on an open d shell can be several times too narrow.", "r²SCAN+rVV10 can choose the wrong magnetic order, or give one to a crystal that really has none."], "caution": "Some of these results are doubtful; see the notes after them.", "values": {"formation_energy_eV_per_atom": -3.18, "energy_above_hull_meV_per_atom": 0, "cohesive_energy_eV_per_atom": 5.28, "band_gap_eV": 1.42, "gap_is_direct": true, "least_direct_gap_eV": 1.42, "density_g_per_cm3": 5.54, "volume_Å3_per_atom": 13.06, "magnetic_order": "ferromagnetic", "kind_of_order_is_decided_in_this_method": false, "net_moment_μB_per_formula_unit": 1.0, "formation_energy_with_spin_orbit_eV_per_atom": -3.177, "band_gap_with_spin_orbit_eV": 1.41, "dimensions_of_bonding": 2, "is_polar": false, "nearest_neighbours_Å": {"Ta–F": 1.84, "Cu–F": 1.91}, "neighbours": {"Cu": "6 F (2 at 1.91, 2 at 1.93 and 2 at 2.22 Å) [CuF₆ octahedron, uneven bonds]", "Ta": "6 F at 1.84 to 2.02 Å [TaF₆ octahedron, angles 82 to 97°]", "F1, F3 and F5": "1 Ta at 1.84 to 1.86 Å", "F2 and F4": "1 Cu at 1.91 to 1.93 Å and 1 Ta at 2.00 to 2.02 Å (Cu–F–Ta 139 to 141°)", "F6": "1 Ta at 1.92 Å and 1 Cu at 2.22 Å (Ta–F–Cu 146°)"}, "shortest_distances_of_other_pairs_Å": {"Cu–Ta": 3.69}, "lowest_mixture_of_other_formulas": [{"formula": "TaF5", "space_group": "C2/m", "share_of_atoms": 0.8, "formation_energy_eV_per_atom": -3.488, "structure_is_from": "the Materials Project"}, {"formula": "CuF2", "space_group": "P2_1/c", "share_of_atoms": 0.2, "formation_energy_eV_per_atom": -1.855, "structure_is_from": "the Materials Project"}], "energy_above_that_mixture_meV_per_atom": -19}, "structure": {"cell": {"a": 4.951, "b": 5.317, "c": 8.668, "alpha": 75.48, "beta": 87.96, "gamma": 62.98}, "sites": [["Cu", "1a", 0, 0, 0], ["Ta", "2i", 0.2236, 0.5142, 0.728], ["F", "2i", 0.1943, 0.2554, 0.2778], ["F", "2i", 0.1874, 0.2486, 0.9313], ["F", "2i", 0.1938, 0.2623, 0.6244], ["F", "2i", 0.2497, 0.7437, 0.8729], ["F", "2i", 0.29, 0.7452, 0.5494], ["F", "2i", 0.3496, 0.7205, 0.2055]], "relaxed_in": "r²SCAN+rVV10", "before_relaxation": {"source": "a guess, made by putting other elements into another crystal's structure, and relaxing or resizing it with learned potentials", "space_group": "P-1", "cell": {"a": 5.101, "b": 5.341, "c": 8.972, "alpha": 76.59, "beta": 88.26, "gamma": 63.1}, "sites": [["Cu", "1a", 0, 0, 0], ["Ta", "2i", 0.2353, 0.4994, 0.7397], ["F", "2i", 0.17, 0.2659, 0.2757], ["F", "2i", 0.1893, 0.2438, 0.9335], ["F", "2i", 0.2097, 0.2482, 0.6369], ["F", "2i", 0.249, 0.7323, 0.883], ["F", "2i", 0.3125, 0.7229, 0.5726], ["F", "2i", 0.3507, 0.7304, 0.1922]]}}, "notes_on_the_results": {"notes": ["The lowest orders that were compared lie within 1 meV per magnetic atom of each other, so in this method the crystal would order only below about 10 K, if at all, unless other pairs of spins couple more strongly.", "Through its 6 F, Cu shares corners with 6 Ta. Through its 6 F, Ta shares corners with 3 Cu.", "The strongest bonds, judged by their lengths, form layers, and the shortest contact between those is F–F at 2.81 Å.", "The magnetic order is undecided, since the lowest states are too close to rank with confidence.", "The band gap is direct, at a point near k = (0.55, 0.28, 0.1). Both edges of the gap belong to the minority spin. The valence bands are as high at the zone-boundary point k = (0.5, 0, 0), to within 0.01 eV. The conduction bands are as low at a point near k = (0.4, 0.29, −0.06), to within 0.01 eV. Here k is in the reciprocal axes of the conventional cell."]}, "run_times": {"relaxation_and_ground_state": ["The learned potential PET-MAD, first guess at the structure, which DFT may not use (15 atoms): 12 s on 4 vCPUs (AMD EPYC).", "r²SCAN+rVV10 single point, 14 runs (spin-polarised): from 6 s (15 atoms, 72 k-points, light settings) to 14 s (30 atoms, 36 k-points, light settings) on 16 vCPUs (AMD EPYC), summing to 2.2 min.", "r²SCAN+rVV10 single point (15 atoms, 60 k-points, light settings): 13 s on 4 vCPUs (AMD EPYC).", "r²SCAN+rVV10 relaxation, 3 runs (spin-polarised): from 25 s (15 atoms, 224 k-points, 2 steps) to 27 s (30 atoms, 112 k-points, 2 steps) on 16 vCPUs (AMD EPYC), summing to 78 s.", "r²SCAN+rVV10 single point with band energies, 3 runs (15 atoms, spin-polarised): from 11 s (32 k-points, bands at 19 k-points) to 26 s (224 k-points, bands at 177 k-points) on 16 vCPUs, summing to 54 s.", "r²SCAN+rVV10+SOC single point with band energies (15 atoms, 32 k-points, bands at 19 k-points): 64 s on 16 vCPUs (Intel Xeon).", "Together these used 89 vCPU-minutes."]}}